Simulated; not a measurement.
{"formula": "BaV(SO4)2", "space_group": "R-3", "property": "effective masses", "method": {"name": "r²SCAN+U without spin–orbit coupling or phonons, as the bare bands' conductivity masses, averaged over each edge's carriers at 300 K", "program": "The DFT code and BoltzTraP2 26.3.1"}, "notes": ["A carrier's mass is the harmonic mean over directions.", "The distance to the next band is the least at one k-point, among the states within 0.1 eV of the edge.", "A density-of-states mass is that of one band with both spins which would hold as many carriers.", "The moments are held in their order, which a real crystal may have lost at 300 K. Another order, even of nearly the same energy, can halve or double a heavy mass.", "Values are capped at 50 mₑ. A heavier mass is only rough, and the interpolation's noise can make it far too light.", "These masses can depend strongly on the U, and with the same U two codes differed by a quarter in one of our tests. Real carriers in such a crystal may hop as small polarons, which are left out.", "Coordinates of k are in the reciprocal axes of the conventional cell.", "The remaining notes are on the crystal's structure and ground state.", "In our tests on oxides, the gap in r²SCAN with a U missed measured ones by 0.5 eV on average, and was about as often too wide as too narrow.", "r²SCAN+U can choose the wrong magnetic order, or give one to a crystal that really has none."], "caution": "Some of these results are doubtful; see the notes after them.", "values": {"electron_mass_mₑ": 11, "electron_masses_by_direction_mₑ": {"in the ab plane": 11, "along c": 10}, "electron_density_of_states_mass_mₑ": 15, "effective_density_of_conduction_states_at_300_K_per_cm3": 1.5e+21, "conduction_bottom_at": "near k = (0.5, −0.38, 1.25)", "distance_to_the_next_conduction_band_of_its_spin_eV": 0.0, "distance_to_the_conduction_bottom_of_the_other_spin_eV": 0.23, "hole_mass_mₑ": "over 50", "hole_masses_by_direction_mₑ": {"in the ab plane": "over 50", "along c": "over 50"}, "hole_density_of_states_mass_mₑ": 32, "effective_density_of_valence_states_at_300_K_per_cm3": 4.5e+21, "valence_top_at": "zone-boundary point k = (0.5, 0, 0.5)", "distance_to_the_next_valence_band_of_its_spin_eV": 0.12, "distance_to_the_valence_top_of_the_other_spin_eV": "over 3"}, "structure": {"cell": {"a": 4.932, "c": 22.141}, "sites": [["Ba", "3a", 0, 0, 0], ["V", "3b", 0, 0, 0.5], ["S", "6c", 0, 0, 0.2449], ["O", "6c", 0, 0, 0.312], ["O", "18f", 0.0133, 0.2922, 0.2246]], "relaxed_in": "r²SCAN+U (U = 1 eV on V)", "starting_structure": "a calculated one from the Alexandria database"}, "ground_state": {"method": "r²SCAN+U", "program": "dft", "energy_above_hull_meV_per_atom": 44, "magnetic_order": "ferromagnetic", "kind_of_order_is_decided_in_this_method": false}, "notes_on_the_results": {"notes": ["Holes, whose edge lies at the zone-boundary point k = (0.5, 0, 0.5): 150 mₑ in the ab plane and 400 along c, with a harmonic mean of 190. Their density-of-states mass, that of one band with both spins which would hold as many carriers as all their valleys do, is 31.7 mₑ. At the edge's own wavevector, the next band of its spin lies 0.14 eV lower. Among the states within 0.1 eV of the edge, that vertical distance falls to about 0.12 eV. The other spin's edge lies about 3.18 eV lower.", "HSE06 puts the conduction bottom at Γ, so the electrons' masses may differ from these.", "The remaining notes are on the crystal's structure and ground state.", "The magnetic order is undecided, since the lowest states are too close to rank with confidence."], "on_the_method": {"known_error": "We have no test on magnets or on bands as narrow as its electrons' and holes', whose masses depend strongly on the functional and the U, and whose real carriers often hop as small polarons."}}, "run_times": {"this_property": ["r²SCAN+U single point with band energies, 6 runs (12 atoms, 256 k-points, spin-polarised): from 9 s (bands at 2 k-points) to 20 s (bands at 320 k-points) on 16 vCPUs, summing to 93 s.", "BoltzTraP2, band interpolation and Boltzmann transport (12 atoms, 7 bands, 454 irreducible k-points): 7 s on 4 vCPUs (Intel Xeon).", "Together these used 25 vCPU-minutes."]}}